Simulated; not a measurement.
{"formula": "CaYZnIn", "space_group": "P4mm", "property": "electric field gradients and quadrupole couplings", "method": {"name": "r²SCAN", "program": "dft", "known_error": "These runs use the DFT code's usual PAW data, as the ground state did."}, "notes": ["The gradients are for atoms at rest. Vzz is the tensor's principal value of largest size. A coupling is the size of eQVzz/h, for the isotope's tabulated quadrupole moment Q (Stone, IAEA, INDC(NDS)-0833, 2021).", "Spin–orbit coupling is left out, which can move the gradients at and beside In. In our tests it moved some heavy elements' by next to nothing, and Bi's in Bi₂Se₃ by over half.", "The gradients are those of the magnetic state, whose order, uneven filling of the orbitals or slight distortion can give a site a gradient or an asymmetry that the structure's symmetry forbids. Where it makes a site's atoms differ, the largest is given. An NQR line leaves out the hyperfine field of that order, which would split it."], "caution": "Some of these results are doubtful; see the notes after them.", "structure": {"cell": {"a": 3.661, "c": 7.578}, "sites": [["Ca", "1a", 0, 0, 0], ["Y", "1a", 0, 0, 0.4647], ["Zn", "1b", 0.5, 0.5, 0.2472], ["In", "1b", 0.5, 0.5, 0.7267]], "relaxed_in": "r²SCAN", "starting_structure": "a calculated one from the Alexandria database"}, "values": {"sites": {"Ca": {"Vzz_1e21_V_per_m2": -0.48, "asymmetry": 0.0, "isotope": "43Ca", "quadrupole_coupling_size_MHz": 0.471, "highest_NQR_line_MHz": 0.101}, "Y": {"Vzz_1e21_V_per_m2": 3.04, "asymmetry": 0.0}, "Zn": {"Vzz_1e21_V_per_m2": 3.18, "asymmetry": 0.0, "isotope": "67Zn", "quadrupole_coupling_size_MHz": 9.39, "highest_NQR_line_MHz": 2.82}, "In": {"Vzz_1e21_V_per_m2": -7.12, "asymmetry": 0.0, "Vzz_axis": "along c (towards a neighbouring Zn)", "isotope": "115In", "quadrupole_coupling_size_MHz": 133, "highest_NQR_line_MHz": 22.1}}}, "ground_state": {"method": "r²SCAN", "program": "dft", "energy_above_hull_meV_per_atom": 40, "magnetic_order": "ferromagnetic", "kind_of_order_is_decided_in_this_method": false}, "notes_on_the_results": {"notes": ["By Löwdin's projections in the DFT code, In's p orbital along the axis of Vzz holds 0.99 electrons, and the two across it 0.78 each on average. These counts move charge from anions to cations, so they compare only between sites with like neighbours, and to about 0.03 electron. In our tests such counts followed large changes of a gradient, but not always those of about 10%.", "At Ca, Y and Zn, a coarser mesh of k-points may change the gradient by up to a quarter, or by 0.04 × 10²¹ V/m² where it is small.", "The remaining notes are on the crystal's structure and ground state.", "The magnetic order is undecided, since a rougher run with opposed spins, which are slight within the atomic spheres, ended near or below parallel spins and wasn't followed up. DFT often gives a metal weak moments that the real one lacks, so this one's may not be real."]}, "run_times": {"this_property": ["r²SCAN single point with electric field gradients (4 atoms, 9,680 k-points, spin-polarised): 73 s on 16 vCPUs (Intel Xeon).", "r²SCAN single point with electric field gradients on a coarser k-mesh as a check (4 atoms, 3,872 k-points, spin-polarised): 2.6 min on 4 vCPUs (Intel Xeon).", "r²SCAN single point (4 atoms, 1,944 k-points, spin-polarised): 2.1 min on 4 vCPUs (AMD EPYC).", "Together these used 38 vCPU-minutes."]}}